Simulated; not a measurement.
{"property": "core-level binding energies and their shifts (XPS)", "surface": "hydroxylated wurtzite ZnO(0001), with 5.6 bridging OH per nm²", "species": "EtOH (ethanol), after a reaction on the surface. It is split into C2H5O (bonded to the surface's Zn) and H (bonded to the surface's O). Within the adsorbate 1 O–H bond opened. Within the slab 4 Zn–O bonds opened.", "structure_from": "r²SCAN+rVV10 in our DFT code relaxed it, after a search with a learned potential. That search was for the whole adsorbate and met this product on the way, so other products may lie lower, and the barrier to it wasn't calculated. In that functional it lies at -1.39 eV from the clean slab and the free adsorbate.", "series": ["Core levels of the products of the adsorption of water and the alcohols, ROH, on hydroxylated wurtzite ZnO(0001), with 5.6 bridging OH per nm², changing the group R", "Core levels of the products of the adsorption of ethyl compounds, EtX, on hydroxylated wurtzite ZnO(0001), with 5.6 bridging OH per nm², changing the head group X", "Core levels of the products of the adsorption of EtOH on hydroxylated (0001) faces of semiconductors, changing the compound", "Core levels of the products of the adsorption of EtOH on hydroxylated crystalline oxides, changing the oxide"], "slab": "The slab was cut from the bulk crystal, with 4 bilayers, of which the lowest 2 are held. It has one OH for every two top Zn, at places that were sought with the learned potential PET-MAD and ranked in r²SCAN+rVV10. Its back has H on half of the O, which fills its bands. Here its cell has 18 H, 55 O, 48 Zn and 2 C in all, on 1.08 nm², which makes 0.92 of the added species per nm². The slab is undoped, so the field of the crystal's spontaneous polarisation isn't screened by carriers.", "definition": "A binding energy is the energy that takes one electron out of that atom's core shell, with the other electrons relaxed and the nuclei held, as in the main line of an X-ray photoelectron spectrum (XPS). It counts from the clean face's vacuum level, with the substrate's own lines held where they are on the clean face, as spectra are aligned in practice. A measured spectrum counts from the sample's Fermi level, and so lies several eV lower, so it's the distances between the lines here, the substrate's included, that compare with one. A shift is this line less the other, so that a positive one is a higher binding energy. Its initial-state part is the change in the depth of the shell's Kohn–Sham level without a hole, and its final-state part is the rest, which is negative where the hole is better screened. Satellites, multiplets and vibrations are left out.", "method": "Plane-wave PAW DFT in VASP 6.6.1, in r²SCAN, HSE06 and PBEsol, all on that one structure, with a cutoff of 450 eV, real-space projectors, Gaussian smearing of 0.05 eV, the Γ point, and the Coulomb kernel cut off across the vacuum. The PAW files are H, O, Zn and C. Each energy is the difference of two self-consistent total energies, with and without the hole (ΔSCF). The hole is spherical and has no spin, and the rest of the core is frozen. The runs have no spin. The electron leaves the slab. Our own classical correction turns the thin slab, with a hole in every cell, into a thick solid with one hole. It treats the hole as a charge in a layered dielectric (after Komsa and Pasquarello, Phys. Rev. Lett. 110, 095505, 2013), whose permittivity is the slab's own answer to a field in r²SCAN. With a hole the bands' fillings are held, with few or no empty bands, so VASP's warnings of too few bands and of their order are expected. The energy is minimised until a step gains under 3 meV, or for at most 16 steps (twice, if those still gain over 30), in PBEsol from the ground state's orbitals, and then in each other functional from the last one's. That aims at the state which grows out of the ground state, though where the hole pulls an empty level down, electrons can drift into it. Charges are Bader's, from critic2, and count the hole's own. They're only a rough guide to a shift, since a hole makes its atom's basin swell, and the border between two atoms of one element moves easily. So a species' gain of Bader electrons overstates what the hole draws from the slab, most of all where its atom is bonded to the surface. A bond here is a distance within about 0.4 Å of the sum of two covalent radii.", "scale": "The calculation gives only differences, so each functional is made to match one measured line of each element, which no shift depends on: O 1s at 539.9 eV in H2O gas (as given by Ozaki et al., 2016); C 1s at 290.84 eV in CH4 gas (as given by Wang and Chong, 2025); Zn 2p3/2 at 1021.8 eV from the Fermi level in zinc (as given by the X-Ray Data Booklet), with HSE06 made to match r²SCAN on ZnMe2 gas instead. ", "known_errors": "Our lab check was on OH, water and small molecules on oxides, half of them on TiO₂. r²SCAN missed 14 measured shifts between two lines of one element in one sample by 0.30 eV on average, or 11% of their mean size (HSE06 by 0.31 eV and PBEsol by 0.29 eV), and by 1.1 at most, and had the right sign in 14 of the 14 of 0.2 eV or more. It missed 4 distances between lines of unlike elements by 0.34 eV on average, or 0.16% (HSE06 by 0.26 eV and PBEsol by 0.53 eV), and by 0.5 at most. That met our own marks. The scale of Zn is set in a metallic crystal, and carries over to other materials less well. On such scales r²SCAN's binding energies of gases were off from measurements by -0.1 to +0.1 eV for Sn, -1.2 to -0.3 eV for Ti, -1.1 to -0.3 eV for Cr, +0.3 to +0.4 eV for Fe and +0.2 to +0.9 eV for Co (at most 0.3%), and no other element was tested. A distance between such a line and another element's has that error too, and shifts between like compounds should be surer. On the molecules by which we chose the PAW files, r²SCAN's shifts differed on average from those of all-electron PySCF, whose whole core relaxes, by 0.03 eV for O (2%; 8 molecules; 0.05 eV in the final-state part alone), 0.05 eV for C (1%; 10 molecules; 0.03 eV in the final-state part alone) and 0.14 eV for Zn (6%; 3 molecules; 0.29 eV in the final-state part alone). In tests on a few insulators and semiconductors, a line moved by 0.03 eV on average and 0.16 at most with the holes twice as far apart, at the same coverage (21 holes, in PBEsol); by 0.03 eV on average and 0.10 at most with a thicker slab (9 holes, in PBEsol); by 0.01 eV on average and 0.08 at most with a finer k-mesh (15 holes, in PBEsol); by 0.03 eV on average and 0.13 at most with a cutoff of 600 eV and exact projectors (9 holes, in r²SCAN). Between our thin slabs of one compound, the distance of the substrate's own lines from each other varies by up to about 0.4 eV (0.7 in SrTiO₃). No shift of a surface species from a free molecule was checked against measurements, and such a one also has the error of the face's vacuum level. The lines are for this coverage, and include the field of the species in the other cells. In three PBEsol tests outside metals, a quarter of the coverage moved a line by 0.14 to 0.37 eV, or 14 to 27% of the species' change to the vacuum level. A line also depends on its structure: bonds 0.02 Å shorter moved one molecule's Hf 4f by 0.22 eV.", "substrate": {"about": "Its own lines are of a hole on one atom near the clean slab's middle, which is only 5 Å under its outermost atoms, moved by their initial-state shifts to the mean of that element's atoms there.", "doubt": "This polar slab has a field of its own, which tilted the inner levels by about 0.14 eV a bilayer in a PBEsol test of one ending. That lowers the top's lines against the substrate's own by roughly 0.2 eV, which isn't taken out, and can be most of a shift.", "binding_energy_eV": {"Zn 2p3/2": {"r²SCAN": 1024.07, "HSE06": 1024.06, "PBEsol": 1024.09}, "O 1s": {"r²SCAN": 533.28, "HSE06": 533.11, "PBEsol": 533.52}}, "standard_deviation_of_those_atoms'_levels_in_r²SCAN_eV": {"Zn": 0.13, "O": 0.07}, "electronic_permittivity_in_the_slab's_middle_in_r²SCAN": 4.6, "change_of_the_vacuum_level_from_the_clean_face's_in_r²SCAN_eV": 0.99}, "lines": [{"line": "O 1s", "atom": "O1", "which_is": "O in C2H5O, bonded to C, and to Zn of the surface", "atoms_like_it_with_itself": 1, "bond_lengths_ang": {"C": [1.4], "surface Zn": [1.96]}, "hydrogen_bonds": ["accepted from O, 1.89 Å from the H", "accepted from O, 1.52 Å from the H"], "height_over_the_clean_face's_outermost_heavy_atom_ang": 0.7, "binding_energy_eV": {"r²SCAN": 533.98, "HSE06": 533.89, "PBEsol": 534.16}, "shifts": [{"from": "the substrate's own line", "eV": {"r²SCAN": 0.7, "HSE06": 0.78, "PBEsol": 0.63}, "initial-state_part_in_r²SCAN_eV": -0.31, "final-state_part_in_r²SCAN_eV": 1.01}, {"from": "free EtOH's O bonded to H and C", "eV": {"r²SCAN": -4.79, "HSE06": -4.87, "PBEsol": -4.67}, "initial-state_part_in_r²SCAN_eV": -2.2, "final-state_part_in_r²SCAN_eV": -2.59}], "in_r²SCAN": {"bader_charge_without_and_with_the_hole_e": [-1.23, -0.73], "species'_gain_of_bader_electrons_with_the_hole": 0.27, "correction_for_the_hole's_images_already_included_eV": 3.13}}, {"line": "C 1s", "atom": "C2", "which_is": "C in C2H5O, bonded to 2 H, O and C", "atoms_like_it_with_itself": 1, "bond_lengths_ang": {"H": [1.1, 1.11], "O": [1.4], "C": [1.52]}, "height_over_the_clean_face's_outermost_heavy_atom_ang": 1.5, "binding_energy_eV": {"r²SCAN": 289.47, "HSE06": 289.49, "PBEsol": 289.44}, "shifts": [{"from": "free EtOH's C bonded to 2 H, O and C", "eV": {"r²SCAN": -2.88, "HSE06": -2.89, "PBEsol": -2.91}, "initial-state_part_in_r²SCAN_eV": -1.28, "final-state_part_in_r²SCAN_eV": -1.6}], "in_r²SCAN": {"bader_charge_without_and_with_the_hole_e": [0.65, -0.54], "species'_gain_of_bader_electrons_with_the_hole": 0.17, "correction_for_the_hole's_images_already_included_eV": 3.27}}, {"line": "C 1s", "atom": "C3", "which_is": "C in C2H5O, bonded to 3 H and C", "atoms_like_it_with_itself": 1, "bond_lengths_ang": {"H": [1.09, 1.09, 1.1], "C": [1.52]}, "height_over_the_clean_face's_outermost_heavy_atom_ang": 1.8, "binding_energy_eV": {"r²SCAN": 288.25, "HSE06": 288.29, "PBEsol": 288.22}, "shifts": [{"from": "free EtOH's C bonded to 3 H and C", "eV": {"r²SCAN": -2.48, "HSE06": -2.46, "PBEsol": -2.54}, "initial-state_part_in_r²SCAN_eV": -0.94, "final-state_part_in_r²SCAN_eV": -1.54}], "in_r²SCAN": {"bader_charge_without_and_with_the_hole_e": [-0.01, -1.11], "species'_gain_of_bader_electrons_with_the_hole": 0.13, "correction_for_the_hole's_images_already_included_eV": 3.32}}, {"line": "Zn 2p3/2", "atom": "Zn4", "which_is": "surface Zn bonded to 3 O, and to O of the species", "atoms_like_it_with_itself": 1, "bond_lengths_ang": {"O": [1.98, 1.99, 2.03], "species O": [1.96]}, "height_over_the_clean_face's_outermost_heavy_atom_ang": -1.2, "binding_energy_eV": {"r²SCAN": 1024.17, "HSE06": 1024.21, "PBEsol": 1024.14}, "shifts": [{"from": "the substrate's own line", "eV": {"r²SCAN": 0.1, "HSE06": 0.15, "PBEsol": 0.05}, "initial-state_part_in_r²SCAN_eV": -0.08, "final-state_part_in_r²SCAN_eV": 0.18}], "in_r²SCAN": {"bader_charge_without_and_with_the_hole_e": [1.29, 1.87], "correction_for_the_hole's_images_already_included_eV": 2.86}}, {"line": "O 1s", "atom": "O5", "which_is": "surface O bonded to 2 H and Zn", "atoms_like_it_with_itself": 1, "bond_lengths_ang": {"H": [0.99, 1.03], "Zn": [2.03]}, "hydrogen_bonds": ["donated to O, 1.76 Å from the H", "donated to O, 1.52 Å from the H"], "height_over_the_clean_face's_outermost_heavy_atom_ang": 0.6, "binding_energy_eV": {"r²SCAN": 535.46, "HSE06": 535.43, "PBEsol": 535.42}, "shifts": [{"from": "the substrate's own line", "eV": {"r²SCAN": 2.18, "HSE06": 2.32, "PBEsol": 1.9}, "initial-state_part_in_r²SCAN_eV": 0.55, "final-state_part_in_r²SCAN_eV": 1.63}], "in_r²SCAN": {"bader_charge_without_and_with_the_hole_e": [-1.34, -0.85], "correction_for_the_hole's_images_already_included_eV": 3.04}}, {"line": "O 1s", "atom": "O6", "which_is": "surface O bonded to H and 2 Zn", "atoms_like_it_with_itself": 1, "bond_lengths_ang": {"H": [0.97], "Zn": [1.98, 2.06]}, "hydrogen_bonds": ["donated to O, 1.89 Å from the H"], "height_over_the_clean_face's_outermost_heavy_atom_ang": 0.2, "binding_energy_eV": {"r²SCAN": 533.49, "HSE06": 533.38, "PBEsol": 533.61}, "shifts": [{"from": "the substrate's own line", "eV": {"r²SCAN": 0.22, "HSE06": 0.27, "PBEsol": 0.08}, "initial-state_part_in_r²SCAN_eV": -0.67, "final-state_part_in_r²SCAN_eV": 0.89}], "in_r²SCAN": {"bader_charge_without_and_with_the_hole_e": [-1.33, -0.83], "correction_for_the_hole's_images_already_included_eV": 2.97}}, {"line": "O 1s", "atom": "O7", "which_is": "surface O bonded to H and 2 Zn", "atoms_like_it_with_itself": 1, "bond_lengths_ang": {"H": [0.96], "Zn": [2.08, 2.1]}, "hydrogen_bonds": ["accepted from O, 1.76 Å from the H"], "height_over_the_clean_face's_outermost_heavy_atom_ang": 0.1, "binding_energy_eV": {"r²SCAN": 534.71, "HSE06": 534.64, "PBEsol": 534.78}, "shifts": [{"from": "the substrate's own line", "eV": {"r²SCAN": 1.43, "HSE06": 1.53, "PBEsol": 1.26}, "initial-state_part_in_r²SCAN_eV": 0.36, "final-state_part_in_r²SCAN_eV": 1.07}], "in_r²SCAN": {"bader_charge_without_and_with_the_hole_e": [-1.28, -0.82], "correction_for_the_hole's_images_already_included_eV": 2.97}}, {"line": "Zn 2p3/2", "atom": "Zn8", "which_is": "surface Zn bonded to 4 O", "atoms_like_it_with_itself": 2, "bond_lengths_ang": {"O": [1.96, 1.98, 1.99, 2.1]}, "height_over_the_clean_face's_outermost_heavy_atom_ang": -1.3, "binding_energy_eV": {"r²SCAN": 1024.7, "HSE06": 1024.77, "PBEsol": 1024.64}, "shifts": [{"from": "the substrate's own line", "eV": {"r²SCAN": 0.63, "HSE06": 0.71, "PBEsol": 0.55}, "initial-state_part_in_r²SCAN_eV": 0.43, "final-state_part_in_r²SCAN_eV": 0.2}], "in_r²SCAN": {"bader_charge_without_and_with_the_hole_e": [1.29, 1.86], "correction_for_the_hole's_images_already_included_eV": 2.81}}], "agreement_of_the_functionals": {"shifts_whose_sign_they_agree_on": 7, "shifts_whose_sign_they_disagree_on": 0, "other_shifts_within_0.1_eV_of_zero_in_one_or_more": 2, "their_mean_span": "0.18 eV, or 10% of the shifts' mean size"}, "clean_face's_top_atoms'_binding_energies_in_r²SCAN_eV": ["O bonded to H and 3 Zn, 0.0 Å deep: 534.63", "Zn bonded to 5 O, 1.1 Å deep: 1024.53", "Zn bonded to 4 O, 1.4 Å deep: 1024.38", "O bonded to 4 Zn, 1.7 Å deep: 533.29", "O bonded to 4 Zn, 2.1 Å deep: 533.06"], "structure": {"about": "In Å, with z along the outward normal. The atoms with lines are numbered, and the rest of the species and the slab's nearest atoms follow.", "cell_ang": [[11.174, 0.0, 0.0], [-5.587, 9.677, 0.0], [0.0, 0.0, 24.0]], "atoms": ["O1 0.00 0.00 0.00", "C2 0.99 -0.54 0.83", "C3 2.11 0.46 1.08", "Zn4 0.33 0.38 -1.89", "O5 -2.14 -1.37 -0.09", "O6 -1.09 2.52 -0.50", "O7 -1.07 -3.81 -0.54", "Zn8 0.18 -2.95 -1.99", "H 1.70 1.39 1.50", "H 2.64 0.70 0.15", "H 2.85 0.06 1.79", "H 1.43 -1.46 0.39", "H 0.55 -0.83 1.79", "H -0.77 -4.42 0.14", "H -0.72 1.75 -0.03", "H -1.81 -2.30 -0.03", "H -1.30 -0.80 0.03", "O -1.59 -2.72 -2.80", "O 1.25 -4.57 -2.43", "O -1.50 0.38 -2.64", "Zn -2.33 2.03 -1.96", "O 1.26 -1.34 -2.44", "O 1.27 2.05 -2.42", "Zn -2.53 -1.17 -2.07", "Zn 0.08 3.66 -1.75", "Zn -2.41 -4.34 -2.04", "H 4.77 2.12 0.23", "O -1.61 3.64 -2.83", "H 4.62 -1.17 0.24", "Zn 3.18 2.10 -2.06", "H -0.98 5.13 0.22", "O 4.83 2.12 -0.73", "O -0.89 5.37 -0.71", "O 4.74 -1.15 -0.71", "Zn 3.18 -1.21 -2.06", "O 4.03 3.72 -2.74", "Zn 1.26 -4.50 -4.47"]}, "run_times": ["the ground state of a slab in VASP, in PBEsol and then r²SCAN and then HSE06, with its answer to a field (123 atoms): 2,101 s on 16 vCPUs (AMD EPYC).", "a core hole of a slab in VASP, in PBEsol and then r²SCAN and then HSE06, 8 runs (123 atoms): 1,169 to 2,875 s each on 16 vCPUs (AMD EPYC, Intel Xeon)."]}